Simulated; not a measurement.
{"formula": "La2SbS5Br", "space_group": "Pnma", "property": "Bader charges", "method": {"name": "r²SCAN, with Bader's analysis of the density", "program": "our DFT code", "known_error": "In our tests on over 100 crystals, our DFT code's and VASP's mean charges of an element differed by 0.01 e in the median, and by about 0.3 e at most, in perchlorates, where our DFT code's match a calculation with all the electrons."}, "notes": ["Sites are numbered by element in the order of the structure's list, and are given only where an element's atoms differ by 0.05 e or more.", "A Bader charge is not an oxidation state: in a salt it's usually smaller, and in an alloy it also counts how the atoms share the space.", "Our own script averages the atoms' charges, and gives any maximum of the density on a bond between two like atoms of a non-metal or metalloid to those atoms.", "The values leave out spin–orbit coupling.", "The remaining notes are on the crystal's structure and ground state.", "The gap in r²SCAN is typically 20 to 30% too narrow, by our tests."], "structure": {"cell": {"a": 9.002, "b": 5.473, "c": 18.072}, "sites": [["La", "4c", 0.1588, 0.25, 0.2003], ["La", "4c", 0.226, 0.25, 0.469], ["Sb", "4c", 0.0144, 0.25, 0.6674], ["S", "4c", 0.28, 0.25, 0.6413], ["S", "4c", 0.4269, 0.25, 0.9578], ["S", "4c", 0.4841, 0.25, 0.1556], ["S", "8d", 0.1513, 0.56, 0.827], ["Br", "4c", 0.0988, 0.25, 0.0285]], "relaxed_in": "r²SCAN", "starting_structure": "a calculated one from the Materials Project"}, "values": {"mean_charges_e": {"La": 1.97, "Sb": 1.22, "S": -0.89, "Br": -0.7}, "charges_of_unlike_sites_e": {"La1": 1.94, "La2": 1.99, "S1": -1.06, "S2": -1.02, "S3": -1.1, "S4": -0.63}, "mean_basin_volumes_Å3": {"La": 20.8, "Sb": 22.1, "S": 25.5, "Br": 31.3}}, "ground_state": {"method": "r²SCAN", "program": "our DFT code", "energy_above_hull_meV_per_atom": 0, "magnetic_order": "none"}, "run_times": {"this_property": ["Our DFT code, r²SCAN single point with Bader charges (36 atoms, 40 k-points): 24 s on 16 vCPUs (AMD EPYC)."]}}